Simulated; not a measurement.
{"formula": "MgTa2Co3Sb3", "space_group": "Cc", "property": "Bader charges", "method": {"name": "r²SCAN, with Bader's analysis of the density", "program": "our DFT code", "known_error": "In our tests on over 100 crystals, our DFT code's and VASP's mean charges of an element differed by 0.01 e in the median, and by about 0.3 e at most, in perchlorates, where our DFT code's match a calculation with all the electrons."}, "notes": ["Sites are numbered by element in the order of the structure's list, and are given only where an element's atoms differ by 0.05 e or more.", "A Bader charge is not an oxidation state: in a salt it's usually smaller, and in an alloy it also counts how the atoms share the space.", "Our own script averages the atoms' charges, and gives any maximum of the density on a bond between two like atoms of a non-metal or metalloid to those atoms.", "The values leave out spin–orbit coupling."], "caution": "The crystal's structure or ground state is in some doubt; see the notes after the results.", "structure": {"cell": {"a": 7.267, "b": 12.586, "c": 7.262, "beta": 109.48}, "sites": [["Mg", "4a", 0, 0.0851, 0], ["Ta", "4a", 0.001, 0.2512, 0.5054], ["Ta", "4a", 0.0058, 0.4168, 0.0053], ["Co", "4a", 0.3641, 0.4066, 0.1145], ["Co", "4a", 0.3718, 0.2408, 0.636], ["Co", "4a", 0.3954, 0.0833, 0.1363], ["Sb", "4a", 0.2443, 0.0793, 0.755], ["Sb", "4a", 0.2505, 0.2476, 0.2565], ["Sb", "4a", 0.262, 0.4188, 0.7498]], "relaxed_in": "r²SCAN", "starting_structure": "a calculated one from the Open Quantum Materials Database"}, "values": {"mean_charges_e": {"Mg": 1.61, "Ta": 1.25, "Co": -0.91, "Sb": -0.46}, "charges_of_unlike_sites_e": {"Sb1": -0.48, "Sb2": -0.48, "Sb3": -0.43}, "mean_basin_volumes_Å3": {"Mg": 5.7, "Ta": 15.4, "Co": 15.4, "Sb": 24.6}}, "ground_state": {"method": "r²SCAN", "program": "our DFT code", "energy_above_hull_meV_per_atom": 0, "magnetic_order": "none"}, "notes_on_the_results": {"notes": ["The remaining notes are on the crystal's structure and ground state.", "Without spin–orbit coupling, a narrow gap in r²SCAN of a compound of Sb, Te, Hg or Tl can be too wide as well as too narrow."]}, "run_times": {"this_property": ["Our DFT code, r²SCAN single point with Bader charges (18 atoms, 5×5×5 k-mesh): 43 s on 16 vCPUs (Intel Xeon)."]}}